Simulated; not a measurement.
{"formula": "Mo3Ni", "space_group": "Cmmm", "property": "plasma frequency and Fermi velocity", "method": {"name": "r²SCAN", "program": "The DFT code and BoltzTraP2 26.3.1", "known_error": "In our tests on 28 metals, its plasma frequencies missed the measured ones by 13% in the median and were mostly too high, most of all in the magnets Fe and FeSn, at 1.7 and 2.6 times the measured."}, "notes": ["BoltzTraP2 interpolated the bands from 605 irreducible k-points. The sums over the Fermi surface are at 300 K, without spin–orbit coupling. The plasma frequency is Drude's, unscreened. All electrons are taken to have one mean free path λ, which isn't calculated. Correlations that make electrons heavier are left out.", "These are the figures of the magnetic order that is given, and can change much with that order."], "caution": "The crystal's structure or ground state is in some doubt; see the notes after the results.", "structure": {"cell": {"a": 3.229, "b": 4.221, "c": 8.424}, "sites": [["Mo", "2a", 0, 0, 0], ["Mo", "4l", 0, 0.5, 0.2677], ["Ni", "2d", 0, 0, 0.5]], "relaxed_in": "r²SCAN", "starting_structure": "a calculated one from the Alexandria database"}, "values": {"plasma_frequency_eV": 6.54, "rms_fermi_velocity_1e5_m_per_s": 5.19, "resistivity_times_mean_free_path_1e-16_ohm_m2": 6.74, "lowest_plasma_frequency_eV": 5.73, "highest_plasma_frequency_eV": 7.02, "resistivity_times_mean_free_path_along_best_axis_1e-16_ohm_m2": 5.92, "resistivity_times_mean_free_path_along_worst_axis_1e-16_ohm_m2": 8.73, "spin_polarisation_of_current_percent": 3}, "ground_state": {"method": "r²SCAN", "program": "dft", "energy_above_hull_meV_per_atom": 86, "magnetic_order": "ferromagnetic", "kind_of_order_is_decided_in_this_method": false}, "notes_on_the_results": {"notes": ["The plasma frequency is 7.02 eV along b, 6.79 along a and 5.73 along c, with a root mean square of 6.54.", "The resistivity times λ is 5.92 × 10⁻¹⁶ Ω m² along b, 6.20 along a and 8.73 along c, with a harmonic mean of 6.74.", "The mean plasma frequency is 4.70 eV for the majority spin and 4.54 eV for the minority spin, which add in squares. In these sums the two spins have 0.41 and 0.46 states per eV and atom, with root-mean-square velocities of 5.46 and 4.95 × 10⁵ m/s. With one relaxation time, the current's spin polarisation is 3%, in favour of the majority spin.", "The remaining notes are on the crystal's structure and ground state.", "The magnetic order is undecided, since the lowest states are too close to rank with confidence. DFT often gives a metal weak moments that the real one lacks, so this one's may not be real."]}, "run_times": {"this_property": ["r²SCAN single point with band energies, 3 runs (4 atoms, 3,528 k-points, spin-polarised): from 10 s (bands at 320 k-points) to 39 s (bands at 605 k-points) on 16 vCPUs, summing to 69 s.", "BoltzTraP2, band interpolation and Boltzmann transport, 2 runs (4 atoms, 14 bands): 17 s (246 irreducible k-points) and 19 s (605 irreducible k-points) on 4 vCPUs (AMD EPYC).", "Together these used 21 vCPU-minutes."]}}